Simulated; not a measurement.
{"formula": "C20H22N4O6", "space_group": "P-1", "property": "refractive index and optical absorption", "method": {"name": "r²SCAN+rVV10 by independent particles, moved to HSE06's gap, without excitons, local fields, phonons or spin–orbit coupling", "program": "dft", "known_error": "In our tests on three crystals of molecules or rare-gas atoms the refractive index was 6 to 9% too high, partly because their relaxed cells are denser than the measured ones."}, "notes": ["Local fields, which are strong in a molecule or a molecular ion, would lower the index most along its bonds, and can halve the birefringence, though they hardly changed a carbonate's.", "The onsets rest on HSE06's gap, which is too narrow in such crystals, and leave out excitons, which lower a real edge and so take back much of that error, or reverse it. In our two tests, that gap lay 0.3 and 0.4 eV above the measured edge of absorption.", "Coordinates of k are in the reciprocal axes of the conventional cell.", "The remaining notes are on the crystal's structure and ground state.", "In a crystal of molecules, the gap in r²SCAN+rVV10 was typically 35 to 45% narrower than by G₀W₀ in our tests."], "values": {"refractive_index_at_long_wavelengths": 1.83, "electronic_permittivity": 3.33, "refractive_index_at_589_nm": 1.92, "refractive_index_at_589_nm_by_polarisation": {"at 44° from c": 1.68, "at 47° from a": 1.88, "at 47° from c": 2.16}, "birefringence_at_long_wavelengths": 0.356, "birefringence_at_589_nm": 0.476, "abbe_number": 10, "onset_of_direct_absorption_at_1_per_μm_eV": 3.36, "onset_above_band_gap_eV": 0.07, "onset_of_direct_absorption_at_10_per_μm_eV": 3.38, "direct_absorption_at_589_nm_per_μm": 0, "efficiency_of_an_ideal_solar_cell_0.5_μm_thick_by_direct_absorption_percent": 1.9}, "structure": {"cell": {"a": 4.647, "b": 8.587, "c": 12.506, "alpha": 74.78, "beta": 82.86, "gamma": 76.05}, "sites": [["C", "2i", 0.0429, 0.0377, 0.2922], ["C", "2i", 0.0367, 0.6335, 0.0307], ["C", "2i", 0.0557, 0.7898, 0.4361], ["C", "2i", 0.0747, 0.7813, 0.0637], ["C", "2i", 0.0848, 0.0481, 0.6117], ["C", "2i", 0.1853, 0.4733, 0.0818], ["C", "2i", 0.3077, 0.9608, 0.2424], ["C", "2i", 0.3202, 0.712, 0.3885], ["C", "2i", 0.3869, 0.4421, 0.1725], ["C", "2i", 0.4448, 0.7972, 0.292], ["H", "2i", 0.0604, 0.8352, 0.7448], ["H", "2i", 0.092, 0.7557, 0.153], ["H", "2i", 0.1113, 0.115, 0.9604], ["H", "2i", 0.2618, 0.4688, 0.2481], ["H", "2i", 0.2896, -0.0098, 0.5731], ["H", "2i", 0.2799, 0.8181, 0.0242], ["H", "2i", 0.3143, 0.1507, 0.1161], ["H", "2i", 0.3508, 0.2611, 0.7468], ["H", "2i", 0.4246, 0.5857, 0.4259], ["H", "2i", 0.5036, 0.313, 0.1929], ["H", "2i", 0.4515, 0.4791, 0.8507], ["O", "2i", 0.0763, 0.5703, 0.5893], ["O", "2i", 0.3283, 0.2389, 0.4307], ["O", "2i", 0.4355, 0.0365, 0.1479], ["N", "2i", 0.0733, 0.2981, 0.4626], ["N", "2i", 0.1445, 0.3436, 0.0499]], "relaxed_in": "r²SCAN+rVV10", "starting_structure": "a measured one from the Crystallography Open Database"}, "ground_state": {"method": "r²SCAN+rVV10", "program": "dft", "energy_above_hull_meV_per_atom": 300, "magnetic_order": "none"}, "notes_on_the_results": {"notes": ["Every transition is moved up by 0.79 eV, which makes the least direct gap 3.36 eV, as in HSE06. The band gap in HSE06 is 3.29 eV, and without phonons nothing is absorbed between the two.", "The transition across r²SCAN+rVV10's least direct gap, at a point near k = (0.44, 0.6, 0.44), is weak: its Kane energy 2|p|²/m is 0.51 eV, as a mean over polarisations. The first transition at that point whose mean Kane energy is 1 eV or more lies 1.02 eV higher. But absorption is strong just above that gap, so the transition across the least direct gap doesn't describe the edge.", "Some polarisation reaches 1 per μm at 3.36 eV, and at 4.11 eV all of them do, a spread of 0.75 eV. The first polarisation lies at 47° from c and the last at 37° from c, 83° apart.", "Up to 10 eV, the mean ε₂, smoothed by 0.1 eV, has 6 peaks, of which the lowest in energy and the most prominent are 4.5 at 3.7 eV, 3.2 at 5.6 eV, 2.2 at 6.4 eV and 1.9 at 7.2 eV.", "The remaining notes are on the crystal's structure and ground state.", "Its volume ends 9% smaller than in the measured structure from which it began. The calculation leaves out thermal and zero-point expansion."]}, "run_times": {"this_property": ["HSE06 single point with band energies (52 atoms, 30 k-points, bands at 8 k-points): 56 s on 32 vCPUs (Intel Xeon).", "r²SCAN+rVV10 single point with independent-particle optics (52 atoms, 36 k-points, 198 bands, k·p interpolation between the k-points): 35 s on 16 vCPUs (AMD EPYC).", "r²SCAN+rVV10 single point with independent-particle optics (52 atoms, 36 k-points, 1 k-point for the optics, 71 empty bands): 23 s on 16 vCPUs (AMD EPYC).", "Together these used 45 vCPU-minutes."]}}